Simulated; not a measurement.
{"formula": "NiCu4", "space_group": "R-3m", "property": "orbital make-up of the electronic states", "method": {"name": "r²SCAN, with Löwdin's projections of the states", "program": "our DFT code", "known_error": "In our tests on 61 crystals, our DFT code and VASP agreed within 0.05 eV on a centre and 1 point on a share nine times in ten, but another choice of orbitals often changes a share by 10 to 60% of itself, and typically moves a centre by 0.1 eV, or by 0.3 for an early metal's d and 0.7 for a metal's p."}, "notes": ["Our DFT code projects the states on free atoms' orbitals, made orthogonal by Löwdin's method, and our own script averages over energy, so counts and shares are approximate.", "A shell's centre is the mean energy of the middle 80% of its filled states, over all its element's atoms, and its marks are the means around their 10% and 90% points. Its count includes its share of the bonds, so a formally empty shell has one too.", "Energies are from the Fermi level, and states are counted down to −12 eV. A shell may have gaps between its marks, so its centre is a mean and needn't be a level. Weight in a distant band can pull a mark far out, and the centre too.", "Densities of states are of both spins, and are converged to about 5%, except beside narrow peaks and in dips. Those at the Fermi level are averaged over about 0.1 eV, so beside a steep edge they take in its tail.", "The rest of the states lies in shells that aren't named, such as most elements' outer s, or in no orbital, as between the atoms. Most metals' empty p shells aren't projected on, so their neighbours' counts and shares take in part of that weight."], "caution": "The crystal's structure or ground state is in some doubt; see the notes after the results.", "values": {"filled_shells": {"Ni 3d": {"electrons_per_atom": 8.9, "centre_eV": -1.73, "lower_mark_eV": -3.8, "upper_mark_eV": -0.5}, "Cu 3d": {"electrons_per_atom": 9.8, "centre_eV": -3.03, "lower_mark_eV": -4.6, "upper_mark_eV": -1.7}}, "states_at_the_fermi_level_per_eV_per_atom": 0.4, "mean_states_per_eV_per_atom_in_ranges_from_the_fermi_level": {"−1.5 to 0 eV": 1.05, "−0.3 to 0 eV": 0.43, "0 to 0.3 eV": 0.4, "0 to 1.5 eV": 0.32}, "shares_at_the_fermi_level_percent": {"Ni 3d": 44, "Cu 3d": 20, "the rest": 36}, "states_at_the_fermi_level_per_eV_per_atom_of_its_element": {"Ni 3d": 0.88, "Cu 3d": 0.098}}, "structure": {"cell": {"a": 2.51, "c": 30.779}, "sites": [["Ni", "3a", 0, 0, 0], ["Cu", "6c", 0, 0, 0.2004], ["Cu", "6c", 0, 0, 0.3991]], "relaxed_in": "r²SCAN", "starting_structure": "a calculated one from the Alexandria database"}, "ground_state": {"method": "r²SCAN", "program": "our DFT code", "energy_above_hull_meV_per_atom": 14, "magnetic_order": "ferromagnetic", "kind_of_order_is_decided_in_this_method": false}, "notes_on_the_results": {"notes": ["Within 1.5 eV of the Fermi level the density of states, per eV and atom and averaged over about 0.1 eV, is highest (1.46) at the lower end of that range. Within 1.5 eV of the Fermi level it is lowest (0.25) at the upper end of that range.", "The remaining notes are on the crystal's structure and ground state.", "The magnetic order is undecided, since the lowest states are too close to rank with confidence. DFT often gives a metal weak moments that the real one lacks, so this one's may not be real."]}, "run_times": {"this_property": ["Our DFT code, r²SCAN single point with density of states, 2 runs (5 atoms, 30×30×30 k-mesh for the density of states, spin-polarised): 72 s (16×16×16 k-mesh) and 2.8 min (24×24×24 k-mesh) on 16 vCPUs (AMD EPYC)."]}}